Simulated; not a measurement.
{"formula": "PdAu2Sn2Sb2", "space_group": "C2/m", "property": "Bader charges", "method": {"name": "r²SCAN, with Bader's analysis of the density", "program": "our DFT code", "known_error": "In our tests on over 100 crystals, our DFT code's and VASP's mean charges of an element differed by 0.01 e in the median, and by about 0.3 e at most, in perchlorates, where our DFT code's match a calculation with all the electrons."}, "notes": ["A Bader charge is not an oxidation state: in a salt it's usually smaller, and in an alloy it also counts how the atoms share the space.", "Our own script averages the atoms' charges, and gives any maximum of the density on a bond between two like atoms of a non-metal or metalloid to those atoms.", "Electrons between the atoms, as in an electride, count as an atom's unless the density has a maximum there.", "The values leave out spin–orbit coupling."], "structure": {"cell": {"a": 12.838, "b": 4.293, "c": 7.039, "beta": 122.92}, "sites": [["Pd", "2a", 0, 0, 0], ["Au", "4i", 0.2676, 0, 0.281], ["Sn", "4i", 0.3711, 0, 0.0234], ["Sb", "4i", 0.1036, 0, 0.4541]], "relaxed_in": "r²SCAN", "starting_structure": "a calculated one from the Alexandria database"}, "values": {"mean_charges_e": {"Pd": -0.52, "Au": -0.73, "Sn": 0.67, "Sb": 0.32}, "mean_basin_volumes_Å3": {"Pd": 19.2, "Au": 24.2, "Sn": 22.1, "Sb": 25.6}}, "ground_state": {"method": "r²SCAN", "program": "our DFT code", "energy_above_hull_meV_per_atom": 15, "magnetic_order": "none"}, "run_times": {"this_property": ["Our DFT code, r²SCAN single point with Bader charges (7 atoms, 576 k-points): 17 s on 16 vCPUs (AMD EPYC)."]}}